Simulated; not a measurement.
{"formula": "Ca3HfZr2As6", "space_group": "C2/m", "property": "Bader charges", "method": {"name": "r²SCAN, with Bader's analysis of the density", "program": "our DFT code", "known_error": "In our tests on over 100 crystals, our DFT code's and VASP's mean charges of an element differed by 0.01 e in the median, and by about 0.3 e at most, in perchlorates, where our DFT code's match a calculation with all the electrons."}, "notes": ["A Bader charge is not an oxidation state: in a salt it's usually smaller, and in an alloy it also counts how the atoms share the space.", "Our own script averages the atoms' charges, and gives any maximum of the density on a bond between two like atoms of a non-metal or metalloid to those atoms.", "Electrons between the atoms, as in an electride, count as an atom's unless the density has a maximum there.", "The values leave out spin–orbit coupling."], "structure": {"cell": {"a": 6.85, "b": 11.873, "c": 7.157, "beta": 108.63}, "sites": [["Ca", "2a", 0, 0, 0], ["Ca", "4g", 0, 0.3325, 0], ["Hf", "2d", 0, 0.5, 0.5], ["Zr", "4h", 0, 0.1665, 0.5], ["As", "4i", 0.2442, 0, 0.7257], ["As", "8j", 0.2407, 0.3344, 0.7254]], "relaxed_in": "r²SCAN", "starting_structure": "a calculated one from the Alexandria database"}, "values": {"mean_charges_e": {"Ca": 1.41, "Hf": 1.89, "Zr": 1.84, "As": -1.64}, "mean_basin_volumes_Å3": {"Ca": 13.6, "Hf": 14.4, "Zr": 14.4, "As": 31.9}}, "ground_state": {"method": "r²SCAN", "program": "our DFT code", "energy_above_hull_meV_per_atom": 0, "magnetic_order": "none"}, "run_times": {"this_property": ["Our DFT code, r²SCAN single point with Bader charges (12 atoms, 360 k-points): 25 s on 16 vCPUs (AMD EPYC)."]}}